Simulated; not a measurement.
{"material": "amorphous Zr₅₀Bi₃₇Ti₁₃ oxide", "nominal_atomic_percent": {"Bi": 13.14, "O": 64.48, "Ti": 4.62, "Zr": 17.76}, "how_its_cells_were_made": "The learned potential PET-MAD-S 1.6 cooled 6 melts of about 101 atoms (starting temperature 3600 to 4400 K) at 78 to 270 K/ps, with its pressure corrected to DFT's, to 45% of their starting temperature, and then to 300 K in a few ps. VASP, in r²SCAN+rVV10 without spin, then relaxed each glass's atoms and volume at 0 K. Springs kept the hot anions from pairing. So fast a quench leaves more disorder than a real glass has, and the composition may really crystallise or unmix.", "cells": 6, "density": {"method": "The volume that VASP's r²SCAN+rVV10 gave after the learned potential's quench.", "known_error": "It was 4% from the measured density (root mean square) in 45 oxide glasses and dense films.", "g_per_cm3": 6.53}, "thermal_conductivity": {"method": "Calculated by the harmonic theory of Allen and Feldman, in r²SCAN+rVV10 without spin, by our plane-wave PAW DFT code. That relaxed each cell's atoms again at its volume, to 0.003 eV/Å, and found its force constants by perturbation theory, at 500 eV and Γ. They were interpolated to 4×4×4 wavevectors, with the long-ranged forces of the Born charges. A mode's diffusivity sums its couplings to the others by the heat flux, and we gave that sum's delta function a Gaussian's standard deviation of 0.95 to 1.1 meV, which is four spacings of the lower half of the modes. The modes have Bose–Einstein statistics, and the structure is frozen at every temperature. Anharmonicity, the long free paths of sound waves, any electrons' heat and a film's interfaces are left out.", "known_error": "It usually reads low, and it failed its check on films. For about 55 bulk oxide glasses at room temperature, it gave a median 0.8 of the measured value, and 0.65 to 1.1 for eight in ten. About a quarter of those were measured as diffusivities, which we multiplied by our own heat capacities. For 19 oxide and nitride films the median was 0.8 too, but that range was 0.5 to 1.6, and it predicted the changes between one laboratory's films no better than assuming none. In–Zn and In–Ga–Zn oxides read 0.45 to 0.75, and no oxide of Hf or Zr could be checked. Other temperatures are nearly unchecked, and the cold values can be much lower still, as Si₃N₄'s was at 100 K.", "numerical_tests": "In tests on three to fourteen oxide cells each, other k-points, a higher cutoff or HSE06 moved the value at 300 K by under 2%. Twice the atoms moved Al₂O₃'s by 2%, and SiO₂'s by −1 ± 8%. VASP's force constants, with our own sum, agreed within 3% in two cells.", "cautions": ["Some of these results are doubtful; see the notes after them."], "at_300_k_w_per_m_k": 0.736, "its_standard_error_over_the_cells": 0.01, "by_cell_at_300_k_w_per_m_k": {"1": 0.719, "2": 0.736, "3": 0.76, "4": 0.775, "5": 0.724, "6": 0.703}, "thermal_diffusivity_at_300_k_mm2_per_s": 0.323, "by_temperature_w_per_m_k": {"100 K": 0.362, "150 K": 0.506, "200 K": 0.611, "250 K": 0.685, "300 K": 0.736, "400 K": 0.799, "500 K": 0.834, "600 K": 0.855}, "notes_on_the_results": {"cautions": ["In cells 1 and 4, some interpolated modes away from Γ are imaginary, and are left out."]}}, "minimum_thermal_conductivity": {"method": "Cahill and Pohl's formula, for comparison, with the speeds of sound from Voigt's averages of VASP's r²SCAN+rVV10 elastic constants. For those a learned potential proposed how the ions follow a strain.", "known_error": "For about 75 oxides and nitrides, the value at 300 K was a median 1.0 times the measured one, and 0.7 to 1.6 for eight in ten. Such cells' Young's moduli average about a fifth under the measured ones, so the speeds are probably a tenth low.", "longitudinal_and_transverse_speeds_km_per_s": [4.24, 2.27], "at_300_k_w_per_m_k": 0.77, "at_high_temperature_w_per_m_k": 0.83}, "thermodynamics": {"method": "Our harmonic sums over the same r²SCAN+rVV10 modes of our DFT code, at constant volume.", "known_error": "They weren't checked against measurements. They leave out anharmonicity, expansion, the glass transition and the configurational entropy.", "heat_capacity_j_per_g_k": {"100 K": 0.157, "150 K": 0.229, "200 K": 0.283, "250 K": 0.322, "300 K": 0.349, "400 K": 0.384, "500 K": 0.403, "600 K": 0.414}, "vibrational_entropy_at_300_k_j_per_k_and_mole_of_atoms": 22.4, "zero_point_energy_mev_per_atom": 61.8}, "vibrations": {"method": "Our sums over the same harmonic r²SCAN+rVV10 modes and Allen–Feldman diffusivities of our DFT code, with the cells pooled. A participation ratio is 1 where all atoms share a mode's energy equally.", "known_error": "They weren't checked against measurements. In four cells of various glasses, VASP's wavenumbers agreed within about 5 cm⁻¹ (root mean square). So small a cell describes the lowest band poorly, and overstates a localised mode's participation ratio.", "columns": ["per cent of the modes", "their mean diffusivity in mm²/s", "per cent of the conductivity at 300 K", "their mean participation ratio at Γ", "per cent of the infrared intensity at Γ, by the Born charges of every cell"], "by_wavenumber_per_cm": {"0 to 50": [3.5, 0.558, 7.6, 0.14, 0.3], "50 to 100": [9.9, 0.339, 13.0, 0.19, 1.5], "100 to 150": [9.2, 0.334, 11.7, 0.33, 3.0], "150 to 200": [9.1, 0.339, 11.4, 0.39, 5.0], "200 to 250": [8.9, 0.333, 10.6, 0.39, 6.8], "250 to 300": [8.6, 0.313, 9.2, 0.4, 11.4], "300 to 350": [7.9, 0.303, 7.7, 0.39, 13.5], "350 to 400": [7.2, 0.304, 6.6, 0.36, 11.9], "400 to 450": [7.0, 0.286, 5.7, 0.32, 11.8], "450 to 500": [6.7, 0.277, 4.8, 0.3, 9.9], "500 to 550": [5.9, 0.267, 3.8, 0.29, 8.6], "550 to 600": [4.5, 0.281, 2.8, 0.27, 5.9], "600 to 650": [3.5, 0.292, 2.0, 0.27, 3.5], "650 to 700": [2.7, 0.3, 1.5, 0.25, 2.3], "700 to 750": [2.7, 0.255, 1.1, 0.19, 2.1], "750 to 800": [2.0, 0.155, 0.4, 0.11, 1.8], "800 to 850": [0.6, 0.102, 0.1, 0.04, 0.6], "850 to 900": [0.1, 0.085, 0.0, 0.05, 0.1]}}, "dielectric_response": {"method": "Perturbation theory in r²SCAN+rVV10 by our DFT code, on a shifted 2×2×2 mesh, with the ions' part from the harmonic modes at Γ. One soft mode can dominate that part in a cell, so these are medians over every cell.", "known_error": "These weren't themselves checked against measurements. In 356 oxide cells both constants were a median 2% above those of a method in VASP, whose static constant erred by about 25% against measured oxides. That one was 1.6 to 1.8 times too high for five of nine films with much La or Zr, and only 0.4 to 0.6 of the four highest measured constants, those of Nb₂O₅, SrTa₂O₆, LaLuO₃ and a bismuth borate.", "electronic_dielectric_constant": 4.95, "static_dielectric_constant": 28.6, "mean_born_charges_e": {"Bi": 4.2, "O": -2.63, "Ti": 4.59, "Zr": 5.25}}, "notes_on_the_results": {"remarks": ["1 of the 6 melts showed Bragg peaks at first, and ended amorphous only when cooled again, faster."]}, "run_times": ["r²SCAN+rVV10 relaxation, perturbation theory with a field and Allen–Feldman sums in our DFT code, 6 runs (99 to 104 atoms): 675 to 780 s each on 16 vCPUs (AMD EPYC, Intel Xeon)."]}